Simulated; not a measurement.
{"formula": "NaI", "space_group": "Fm-3m", "property": "the electronic and static permittivities, Born charges and optical vibrations at Γ", "method": {"name": "the dielectric response, starting from the crystal as relaxed in revPBE", "program": "our DFT code", "run_in": "revPBE", "as_run": ["Our DFT code calculated the response to a field and the vibrations at Γ by perturbation theory in revPBE, for the relaxed crystal."], "by_quantity": ["birefringence: revPBE, of the electrons alone, at long wavelengths; in size", "refractive index: revPBE, of the electrons alone, at long wavelengths"], "in_general": "Perturbation theory gives the electronic permittivity and, except in most magnets, the Born charges. Where it can't take the ground state's functional, another stands in. Harmonic vibrations give the ions' part. Against measurements, r²SCAN's electronic permittivity was typically 5% off (HSE06's 2%), at worst 31% high or 66% low, and the top frequency 3%. Across 120 crystals, r²SCAN's static permittivity was typically 4% off below 20, and 21% above. Our DFT code gives the electrons' response and force constants. A repeat uses VASP. Our own scripts take slopes where runs give only forces or Berry phases, impose symmetry and sum rules, find the modes, and apply Gonze and Lee's formulas."}, "notes": ["Our DFT code calculated the response to a field and the vibrations at Γ by perturbation theory in revPBE, for the relaxed crystal."], "values": {"electronic_permittivity": 3.14, "static_permittivity": 9.9, "refractive_index": 1.773, "birefringence": 0, "lowest_optical_vibration_at_Γ_in_cm⁻¹": 87, "highest_vibration_at_Γ_without_the_longitudinal_shift_in_cm⁻¹": 87, "highest_vibration_at_Γ_with_the_longitudinal_shift_in_cm⁻¹": 155}, "structure": {"cell": {"a": 6.683}, "sites": [["Na", "4a", 0, 0, 0], ["I", "4b", 0.5, 0.5, 0.5]], "relaxed_in": "revPBE", "starting_structure": "a measured one from the Crystallography Open Database"}, "notes_on_the_results": {"notes": ["Electronic permittivity ε∞, with the ions held: 3.14. Well below the gap and above the vibrations, the mean gives a refractive index of 1.773.", "Born charges in e, as means over directions: Na +1.23, I −1.23.", "Static permittivity, with the ions free and the cell held: 9.88. The ions' part comes from the vibration at 87 cm⁻¹, whose kinetic energy is 85% Na and 15% I.", "Optical vibrations at Γ, without the longitudinal shift, in cm⁻¹: 87* (×3). Those marked * are infrared-active. With the field that a long polar wave brings, the highest frequency in any direction is 155 cm⁻¹."]}, "run_times": {"this_calculation": ["Our DFT code, revPBE DFPT Γ-point phonons, permittivity and Born charges with their ground state (2 atoms, 5×5×5 k-mesh, 6×6×6 k-mesh for the field's response in a reduced basis): 12 s on 4 vCPUs (Intel Xeon)."]}}